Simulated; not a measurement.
{"formula": "FeNi12Cu3", "space_group": "P4/mmm", "property": "magnetic ground state among collinear orders", "method": {"name": "r²SCAN", "program": "dft", "known_error": "On metals of V to Ni other than oxides and halides in our tests, it told rightly whether a magnet has a net moment or is an antiferromagnet in 82 of 96, made strong magnets' net moments 14% too large on average, and gave moments to 13 of 22 that have no magnetic order. Its competing phases and elements may have used any of our builds. Put on one zero, their energies agreed within 0.13 meV per atom in nine of ten, but about one magnetic run in fifty ended in another state."}, "notes": ["The moments are spins alone, and a site's is that within a sphere whose radius is about 0.4 of its atom's shortest bond.", "A label such as Ni1 counts that element's sites, in the structure's order.", "Moments that are too large can reverse the polarisation's sign, as they do in iron.", "r²SCAN puts the magnetic metals Cr, Fe and Co too low in energy beside many of their compounds, so one that has been made can seem unstable, most of all where that element is among its competing phases.", "In our tests r²SCAN made most magnetic metals' net moments too large, a few by over half. A weak moment can be several times too large, and even a large one may not be real."], "caution": "Some of these results are doubtful; see the notes after them.", "structure": {"cell": {"a": 3.505, "c": 13.985}, "sites": [["Fe", "1a", 0, 0, 0], ["Ni", "1c", 0.5, 0.5, 0], ["Ni", "1d", 0.5, 0.5, 0.5], ["Ni", "2h", 0.5, 0.5, 0.25], ["Ni", "4i", 0, 0.5, 0.1244], ["Ni", "4i", 0, 0.5, 0.3752], ["Cu", "1b", 0, 0, 0.5], ["Cu", "2g", 0, 0, 0.2506]], "relaxed_in": "r²SCAN", "starting_structure": "a calculated one from the Alexandria database"}, "values": {"magnetic_order": "ferromagnetic", "kind_of_order_is_decided_in_this_method": false, "net_moment_μB_per_formula_unit": 10.36, "magnetisation_T": 0.7, "site_moments_μB": {"Fe": 3.13, "Ni1": 0.77, "Ni2": 0.59, "Ni3": 0.66, "Ni4": 0.72, "Ni5": 0.61, "Cu1": 0.03}, "spin_polarisation_at_fermi_level_percent": -62, "list_of_orders": [{"order": "parallel spins", "energy_meV_per_magnetic_atom": 0}, {"order": "spins opposed in none of the Fe–Fe pairs at 3.51 Å, none at 4.96 Å and half at 13.98 Å", "energy_meV_per_magnetic_atom": 4.8}, {"order": "spins opposed in none of the Fe–Fe pairs at 3.51 Å, none at 4.96 Å and all at 13.98 Å", "energy_meV_per_magnetic_atom": 5.9}, {"order": "parallel spins on Fe with Ni2 and Ni5 opposed", "energy_meV_per_magnetic_atom": 14.6}, {"order": "spins opposed in all of the Fe–Fe pairs at 3.51 Å, none at 4.96 Å and none at 13.98 Å", "energy_meV_per_magnetic_atom": 45}]}, "ground_state": {"method": "r²SCAN", "program": "dft", "energy_above_hull_meV_per_atom": 40}, "notes_on_the_results": {"notes": ["By their coarse meshes of k-points, the list's energies can be several meV off.", "The polarisation is averaged over about 0.1 eV, and is negative since it favours the minority spin.", "The magnetic order is undecided, since the lowest states are too close to rank with confidence. One of them has a net moment of 0.6 μB per formula unit, and the values are for another.", "This is the lowest state found from ten collinear starts. The list's distances and energies, per Fe or Ni atom, are from rougher runs with fewer k-points, on the structure relaxed from parallel spins. With the two compared states relaxed and with the full k-points, the best other state of short period (spins opposed in none of the pairs at 3.51 Å, none at 4.96 Å and all at 13.98 Å) lies 9.0 meV per Fe or Ni atom higher. An order that turns over less often, as with two layers up and two down, or unevenly, as with one spin in four, lies closer to parallel spins, at +4.8 meV per Fe or Ni atom in the rougher runs, but isn't counted as the best other state. The list leaves out further states, from +35 up."]}}